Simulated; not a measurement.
{"formula": "ScGa", "space_group": "P4/mmm", "property": "Bader charges", "method": {"name": "r²SCAN, with Bader's analysis of the density", "program": "our DFT code", "known_error": "In our tests on over 100 crystals, our DFT code's and VASP's mean charges of an element differed by 0.01 e in the median, and by about 0.3 e at most, in perchlorates, where our DFT code's match a calculation with all the electrons."}, "notes": ["A Bader charge is not an oxidation state: in a salt it's usually smaller, and in an alloy it also counts how the atoms share the space.", "Our own script averages the atoms' charges, and gives any maximum of the density on a bond between two like atoms of a non-metal or metalloid to those atoms.", "Electrons between the atoms, as in an electride, count as an atom's unless the density has a maximum there."], "caution": "The crystal's structure or ground state is in some doubt; see the notes after the results.", "structure": {"cell": {"a": 3.082, "c": 3.913}, "sites": [["Sc", "1a", 0, 0, 0], ["Ga", "1d", 0.5, 0.5, 0.5]], "relaxed_in": "r²SCAN", "starting_structure": "a guess, made by putting other elements into another crystal's structure, and relaxing or resizing it with learned potentials"}, "values": {"mean_charges_e": {"Sc": 1.34, "Ga": -1.34}, "mean_basin_volumes_Å3": {"Sc": 12.3, "Ga": 24.8}}, "ground_state": {"method": "r²SCAN", "program": "our DFT code", "energy_above_hull_meV_per_atom": 48, "magnetic_order": "antiferromagnetic"}, "notes_on_the_results": {"notes": ["The remaining notes are on the crystal's structure and ground state.", "The crystal lies 48 meV per atom above another structure of this formula, a measured one (COD 2310243) in space group Cmcm.", "DFT often gives a metal weak moments that the real one lacks, so this one's may not be real."]}, "run_times": {"this_property": ["Our DFT code, r²SCAN single point with Bader charges (4 atoms, 2,700 k-points, spin-polarised): 30 s on 4 vCPUs (Intel Xeon)."]}}